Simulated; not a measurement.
{"formula": "Fe2RuZnN", "space_group": "P4/mmm", "property": "electric field gradients and quadrupole couplings", "method": {"name": "r²SCAN", "program": "dft", "known_error": "In our tests on 74 crystals, none a known magnet or with a U, 83 quadrupole couplings lay typically 10% from the measured ones, but small ones can be far off, and in four salts with nearly degenerate d orbitals Fe's Mössbauer splittings were mostly 1.6 to 3 times too large."}, "notes": ["The gradients are for atoms at rest. Vzz is the tensor's principal value of largest size. A coupling is the size of eQVzz/h, for the isotope's tabulated quadrupole moment Q (Stone, IAEA, INDC(NDS)-0833, 2021).", "The gradients are those of the magnetic state, whose order, uneven filling of the orbitals or slight distortion can give a site a gradient or an asymmetry that the structure's symmetry forbids. Where it makes a site's atoms differ, the largest is given. An NQR line leaves out the hyperfine field of that order, which would split it.", "The remaining notes are on the crystal's structure and ground state.", "r²SCAN can give a metal moments that are too large, or that the real one lacks, and can choose the wrong order."], "caution": "Some of these results are doubtful; see the notes after them.", "structure": {"cell": {"a": 3.793, "c": 4.023}, "sites": [["Fe", "2e", 0, 0.5, 0.5], ["Ru", "1a", 0, 0, 0], ["Zn", "1c", 0.5, 0.5, 0], ["N", "1b", 0, 0, 0.5]], "relaxed_in": "r²SCAN", "starting_structure": "a calculated one from the Alexandria database"}, "values": {"sites": {"Fe": {"Vzz_1e21_V_per_m2": -9.06, "asymmetry": 0.41}, "Ru": {"Vzz_1e21_V_per_m2": 1.52, "asymmetry": 0.0, "isotope": "101Ru", "quadrupole_coupling_size_MHz": 16.9, "highest_NQR_line_MHz": 5.07}, "Zn": {"Vzz_1e21_V_per_m2": 3.94, "asymmetry": 0.0, "isotope": "67Zn", "quadrupole_coupling_size_MHz": 11.6, "highest_NQR_line_MHz": 3.49}, "N": {"Vzz_1e21_V_per_m2": 0.47, "asymmetry": 0.0, "Vzz_axis": "along c (towards a neighbouring Ru)", "isotope": "14N", "quadrupole_coupling_size_MHz": 0.232, "highest_NQR_line_MHz": 0.174}}}, "ground_state": {"method": "r²SCAN", "program": "dft", "energy_above_hull_meV_per_atom": 86, "magnetic_order": "antiferromagnetic"}, "notes_on_the_results": {"notes": ["By Löwdin's projections, N's p orbital along the axis of Vzz holds 1.42 electrons, and the two across it 1.44 each on average. These counts move charge from anions to cations, so they compare only between sites with like neighbours, and to about 0.03 electron. In our tests an imbalance of under 0.2 electron followed the gradient poorly.", "At Fe, Ru and Zn, a coarser mesh of k-points may change the gradient by up to a quarter, or by 0.04 × 10²¹ V/m² where it is small."]}, "run_times": {"this_property": ["r²SCAN single point with electric field gradients, 2 runs (10 atoms, spin-polarised): 20 s (1,568 k-points) and 37 s (3,150 k-points) on 16 vCPUs (AMD EPYC).", "r²SCAN single point (10 atoms, 768 k-points, spin-polarised): 35 s on 4 vCPUs (AMD EPYC).", "Together these used 18 vCPU-minutes."]}}